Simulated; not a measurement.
{"formula": "Mg4NiO4(OH)2", "space_group": "P-3m1", "property": "refractive index and optical absorption", "method": {"name": "r²SCAN+U+rVV10 by independent particles, moved to HSE06's gap, without excitons, local fields, phonons or spin–orbit coupling", "program": "dft", "known_error": "We have no test on magnets, and in our tests on 54 other crystals with direct gaps over 1.2 eV, it missed the refractive index measured below the gap by 3% on average."}, "notes": ["In a magnet one shift for all transitions is crude, and those within an ion's own shell, which colour many such crystals, are missing. Local fields would lower the index and the absorption most for light polarised perpendicular to its layers. In our tests on four layered semiconductors, that index less the one within the layers was 0.2 to 0.6 too high, so a large birefringence may be half the real one, and a small one many times too small or of the wrong sign.", "The onsets share the error of HSE06's gap. In our tests on 44 magnetic insulators of 3d metals, HSE06 missed the measured gap, mostly an edge of absorption, by 0.7 eV on average, and was usually too wide.", "The remaining notes are on the crystal's structure and ground state.", "In our tests on oxides of divalent Mn or Ni, the gap in r²SCAN with a U was mostly too narrow, by up to 1.8 eV.", "r²SCAN+U+rVV10 can choose the wrong magnetic order, or give one to a crystal that really has none."], "caution": "The crystal's structure or ground state is in some doubt; see the notes after the results.", "values": {"refractive_index_at_long_wavelengths": 1.72, "electronic_permittivity": 2.95, "refractive_index_at_589_nm": 1.74, "refractive_index_at_589_nm_by_polarisation": {"across c": 1.73, "along c": 1.75}, "birefringence_at_long_wavelengths": 0.014, "birefringence_at_589_nm": 0.013, "abbe_number": 52, "onset_of_direct_absorption_at_1_per_μm_eV": 5.53, "onset_above_band_gap_eV": 0.39, "onset_of_direct_absorption_at_10_per_μm_eV": 5.77, "direct_absorption_at_589_nm_per_μm": 0, "efficiency_of_an_ideal_solar_cell_0.5_μm_thick_by_direct_absorption_percent": 0.0}, "structure": {"cell": {"a": 3.003, "c": 14.472}, "sites": [["Mg", "2d", "1/3", "2/3", 0.1642], ["Mg", "2d", "1/3", "2/3", 0.6684], ["Ni", "1a", 0, 0, 0], ["O", "2c", 0, 0, 0.2478], ["O", "2d", "1/3", "2/3", 0.405], ["O", "2d", "1/3", "2/3", 0.9171], ["H", "2d", "1/3", "2/3", 0.4712]], "relaxed_in": "r²SCAN+U+rVV10 (U = 2.4 eV on Ni)", "starting_structure": "a calculated one, made by putting other elements into a structure from the Materials Project or the Crystallography Open Database and relaxing it with the learned potential PET-OMat"}, "ground_state": {"method": "r²SCAN+U+rVV10", "program": "dft", "energy_above_hull_meV_per_atom": 24, "magnetic_order": "ferromagnetic", "kind_of_order_is_decided_in_this_method": false}, "notes_on_the_results": {"notes": ["Every transition is moved up by 1.04 eV, which makes the least direct gap 5.13 eV, as in HSE06. That is also its band gap.", "The transition across r²SCAN+U+rVV10's least direct gap, at Γ, is forbidden or nearly so: its Kane energy 2|p|²/m is under 0.01 eV. The first transition at that point whose mean Kane energy is 1 eV or more lies 0.87 eV higher.", "Direct absorption that is under 1 per μm, but can still matter in a thick piece, begins at the least direct gap of 5.13 eV.", "The polarisations' onsets lie close together: their spread, from where one reaches 1 per μm to where all do, is 0.03 eV.", "Up to 12 eV, the mean ε₂, smoothed by 0.1 eV, has peaks of 1.4 at 6.0 eV and 1.8 at 7.6 eV.", "The remaining notes are on the crystal's structure and ground state.", "The magnetic order is undecided, since the lowest states are too close to rank with confidence."]}, "run_times": {"this_property": ["HSE06 single point with band energies (13 atoms, 72 k-points, bands at 3 k-points, spin-polarised): 16 s on 16 vCPUs (AMD EPYC).", "r²SCAN+U+rVV10 single point with independent-particle optics (13 atoms, 450 k-points, 84 bands, k·p interpolation between the k-points, spin-polarised): 45 s on 16 vCPUs (Intel Xeon).", "r²SCAN+U+rVV10 single point with independent-particle optics (13 atoms, 450 k-points, 1 k-point for the optics, 25 empty bands, spin-polarised): 78 s on 16 vCPUs (Intel Xeon).", "Together these used 37 vCPU-minutes."]}}